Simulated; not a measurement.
{"material": "amorphous Ta₆₃La₃₇ oxide", "family": "optical oxide films and glasses", "design": {"base": "Ta", "second": "La", "second_percent": 37, "third": null, "third_percent": 0, "fourth": null, "fourth_percent": 0}, "nominal_atomic_percent": {"La": 11.82, "O": 68.05, "Ta": 20.13}, "method": "One cell of this glass, which learned potentials quenched from the melt and DFT then relaxed. One cell's values scatter about the glass's. Springs kept the hot anions from pairing. So fast a quench leaves more disorder than a real glass has, and the composition may really crystallise or unmix. VASP then calculated the cells in r²SCAN+rVV10 at one k-point, without spin. A cell counts as relaxed if no force is over 0.15 eV/Å. A learned potential proposes how the ions follow a strain or a field, and directions in which it slides are pinned. That can leave one cell's modulus a fifth too high. The moduli are Voigt's averages, an upper bound. Neighbours are counted within 1.32 times the cation's usual distance to its three nearest anions, and their means are over the cations. The mean bond length averages each kind of bond's median. The formation energy is from the elements' crystals and molecules, whose runs had their own cutoff and k-meshes, with no correction. The electrons' responses are plain r²SCAN's. The spectrum is of independent electrons on a finer mesh, with the empty bands raised by HSE06's shift. Tauc's line is fitted where α is 30,000 to 200,000 per cm, and no gap is given where it ends well below the cells' lowest transitions. The index is at 633 nm, from ε∞ in a finite field, with that spectrum's dispersion.", "check_against_measurements": {"summary": "Against measurements on dense films and bulk glasses of oxides and oxynitrides, this method's mean error, and its root-mean-square error in a change, were: density 1% low and 5% (45 cases); Young's modulus 18% low and 21% (29 cases); index 1% high and 3% (34 cases); dielectric constant κ 3% low and 37% (76 cases); Tauc gap 13% low and 23% (31 cases, and 1 with no value). Over amorphous materials of all sorts, they were 1% high and 2% for 50 bond lengths, and 1% high and 13% for 53 coordination numbers. No formation energy or thermal conductivity was compared.", "properties": {"density": {"bar": "met", "least_change_taken_as_resolved": "12%"}, "Young's modulus": {"bar": "missed, with an error in a change of 21% (23% among films), against a bar of 11% and 64% for predicting no change", "least_change_taken_as_resolved": "26%"}, "refractive index": {"bar": "missed, with an error in a change of 4.1% among films, against a bar of 3.5% and 19% for predicting no change", "least_change_taken_as_resolved": "7%"}, "dielectric constant κ": {"bar": "missed, with an error in a change of 37% (45% among films), against a bar of 15% and 90% for predicting no change", "least_change_taken_as_resolved": "57%"}, "Tauc gap": {"bar": "missed, with an error in a change of 23%, against a bar of 9% and 39% for predicting no change", "least_change_taken_as_resolved": "26%"}, "mean bond length": {"bar": "missed, with an error in a change of 2.7% among films, against a bar of 2% and 22% for predicting no change", "least_change_taken_as_resolved": "4%"}, "mean coordination number": {"bar": "missed, with an error in a change of 13% (15% among films), against a bar of 10% and 69% for predicting no change", "least_change_taken_as_resolved": "17%"}}}, "known_limit": "In the comparison with measurements, five of nine films with much La or Zr had a calculated κ of 1.6 to 1.8 times the measured one, though two of LaLuO₃ had a third too little. So a rise in κ that comes from adding either may not be real.", "atoms_in_the_cell": {"La": 12, "O": 68, "Ta": 20}, "density_g_per_cm3": 7.426, "youngs_modulus_gpa": 80.908, "mean_coordination": 6.438, "mean_bond_length_angstrom": 2.209, "formation_energy_ev_per_atom": -3.343, "bulk_modulus_gpa": 74.811, "shear_modulus_gpa": 30.653, "failures": [], "structure_from_the_learned_potential": {"cubic_cell_side_angstrom": 11.321, "positions_angstrom": {"La": [[11.099, 3.31, 6.655], [10.898, 6.344, 1.923], [2.599, 0.528, 10.612], [2.991, 4.99, 10.87], [5.8, 2.236, 4.883], [9.801, 0.61, 9.763], [3.362, 7.643, 2.973], [2.212, 0.303, 5.331], [8.334, 7.795, 10.089], [2.931, 8.707, 7.318], [6.368, 9.651, 5.566], [11.276, 2.014, 2.183]], "O": [[3.994, 10.102, 5.94], [9.857, 2.915, 8.752], [4.512, 2.295, 7.268], [0.356, 10.42, 9.793], [0.975, 10.05, 6.768], [4.052, 0.847, 3.797], [3.419, 7.097, 0.724], [5.013, 0.54, 9.766], [2.021, 7.541, 9.665], [6.315, 0.338, 6.894], [6.313, 0.048, 3.925], [1.751, 1.822, 7.294], [5.991, 5.004, 6.687], [2.286, 3.137, 1.102], [3.248, 9.847, 9.361], [9.563, 5.178, 10.009], [5.465, 9.039, 3.076], [7.485, 4.964, 1.221], [10.56, 2.48, 4.517], [1.864, 9.276, 0.249], [8.995, 1.337, 0.688], [10.284, 8.26, 5.933], [6.512, 9.246, 9.535], [3.907, 5.869, 4.751], [6.647, 11.102, 1.312], [3.049, 10.002, 2.761], [10.888, 7.575, 8.657], [10.589, 10.43, 1.448], [1.591, 0.498, 1.4], [8.82, 6.77, 2.784], [6.515, 4.479, 4.209], [3.088, 2.704, 9.682], [4.438, 3.431, 3.115], [0.09, 2.242, 10.816], [1.832, 2.145, 3.675], [4.63, 7.299, 9.547], [7.8, 3.232, 10.484], [10.503, 0.792, 6.518], [8.323, 7.441, 7.676], [1.035, 4.16, 8.776], [9.226, 4.977, 7.275], [8.87, 10.532, 5.435], [7.991, 2.144, 5.521], [2.266, 4.211, 6.288], [5.112, 7.39, 6.811], [4.865, 4.431, 0.649], [4.205, 0.902, 1.289], [0.526, 10.874, 3.842], [4.744, 9.772, 0.298], [6.901, 7.446, 4.738], [6.968, 5.655, 9.178], [9.952, 3.858, 1.417], [0.061, 5.723, 6.045], [0.664, 5.164, 0.054], [7.413, 0.628, 9.489], [7.087, 7.802, 0.748], [9.546, 10.024, 8.238], [8.401, 10.191, 11.098], [1.393, 5.549, 3.427], [2.106, 7.557, 5.4], [6.89, 2.73, 2.209], [5.642, 6.378, 2.785], [3.911, 4.962, 8.448], [7.055, 2.943, 8.042], [10.552, 7.923, 0.02], [9.133, 0.756, 3.07], [8.189, 9.41, 2.776], [0.975, 8.208, 2.538]], "Ta": [[9.984, 6.884, 7.166], [8.259, 3.171, 0.953], [2.915, 3.154, 7.885], [6.385, 10.645, 10.662], [5.9, 4.519, 2.147], [9.311, 1.08, 4.937], [8.744, 10.806, 1.648], [1.119, 10.087, 2.268], [5.76, 5.971, 5.071], [3.604, 8.5, 10.714], [3.206, 2.197, 2.392], [6.032, 1.374, 8.326], [0.533, 8.618, 10.218], [10.386, 10.09, 6.644], [7.26, 7.708, 2.563], [11.138, 3.99, 10.186], [5.03, 10.882, 2.58], [1.798, 5.758, 5.201], [5.371, 6.109, 8.198], [8.297, 4.202, 8.807]]}}, "structure_relaxed_by_dft": {"cubic_cell_side_angstrom": 11.254, "positions_angstrom": {"La": [[11.014, 3.281, 6.657], [10.858, 6.315, 1.911], [2.511, 0.568, 10.524], [2.969, 5.009, 10.769], [5.76, 2.219, 4.864], [9.75, 0.589, 9.642], [3.366, 7.615, 3.027], [2.203, 0.335, 5.329], [8.293, 7.729, 10.027], [2.923, 8.635, 7.28], [6.342, 9.595, 5.529], [11.196, 1.996, 2.155]], "O": [[3.962, 10.029, 5.897], [9.774, 2.904, 8.757], [4.445, 2.253, 7.148], [0.364, 10.374, 9.701], [0.982, 9.958, 6.71], [4.012, 0.857, 3.774], [3.375, 7.08, 0.786], [4.941, 0.496, 9.705], [2.011, 7.453, 9.675], [6.284, 0.324, 6.848], [6.288, 0.071, 3.892], [1.709, 1.752, 7.371], [6.054, 4.998, 6.688], [2.252, 3.163, 1.08], [3.186, 9.775, 9.33], [9.481, 5.162, 9.932], [5.473, 8.984, 3.072], [7.488, 4.945, 1.243], [10.515, 2.487, 4.495], [1.831, 9.251, 0.274], [8.942, 1.331, 0.626], [10.177, 8.186, 5.854], [6.426, 9.156, 9.489], [3.898, 5.79, 4.777], [6.635, 11.041, 1.299], [3.05, 9.951, 2.761], [10.845, 7.537, 8.574], [10.575, 10.438, 1.415], [1.657, 0.545, 1.461], [8.788, 6.712, 2.774], [6.505, 4.43, 4.192], [3.198, 2.696, 9.65], [4.401, 3.435, 3.099], [0.17, 2.146, 10.712], [1.801, 2.165, 3.671], [4.578, 7.238, 9.533], [7.614, 3.218, 10.394], [10.443, 0.785, 6.499], [8.245, 7.357, 7.638], [1.056, 4.112, 8.802], [9.147, 4.914, 7.192], [8.822, 10.468, 5.361], [7.952, 2.16, 5.507], [2.199, 4.105, 6.243], [5.098, 7.375, 6.763], [4.845, 4.442, 0.635], [4.224, 0.936, 1.27], [0.5, 10.817, 3.853], [4.709, 9.734, 0.368], [6.921, 7.399, 4.722], [6.91, 5.631, 9.187], [9.967, 3.819, 1.151], [0.065, 5.67, 6.016], [0.677, 5.201, 0.036], [7.343, 0.623, 9.422], [7.026, 7.758, 0.743], [9.457, 9.931, 8.157], [8.368, 10.118, 11.007], [1.401, 5.489, 3.371], [2.101, 7.48, 5.361], [6.828, 2.687, 2.152], [5.613, 6.344, 2.807], [3.87, 4.944, 8.338], [6.977, 2.92, 7.97], [10.473, 7.887, 0.023], [9.067, 0.795, 3.022], [8.187, 9.357, 2.762], [0.966, 8.168, 2.561]], "Ta": [[9.918, 6.815, 7.101], [8.183, 3.15, 0.883], [2.882, 3.126, 7.863], [6.341, 10.588, 10.59], [5.871, 4.486, 2.14], [9.257, 1.092, 4.895], [8.686, 10.756, 1.609], [1.105, 10.034, 2.262], [5.769, 5.931, 5.062], [3.59, 8.461, 10.702], [3.163, 2.195, 2.366], [5.942, 1.363, 8.273], [0.527, 8.564, 10.144], [10.327, 10.01, 6.569], [7.23, 7.67, 2.56], [11.043, 3.941, 10.208], [4.985, 10.829, 2.546], [1.805, 5.671, 5.151], [5.345, 6.095, 8.162], [8.2, 4.192, 8.733]]}}, "run_times": ["melt and quench on the learned potential PET-MAD-S 1.6 (with VASP's single points, to correct its pressure), 6 runs (100 to 101 atoms): 6,439 to 9,355 s each on 4 vCPUs (AMD EPYC).", "r²SCAN+rVV10 relaxation in VASP, 6 runs (100 to 101 atoms): 760 to 5,413 s each on 16 vCPUs (AMD EPYC, Intel Xeon).", "r²SCAN response to a field in VASP, 4 runs (100 atoms): 2,301 to 4,001 s each on 16 vCPUs (AMD EPYC).", "r²SCAN+rVV10 force constants in VASP, 4 runs (100 atoms): 1,024 to 2,137 s each on 16 vCPUs (AMD EPYC).", "r²SCAN+rVV10 elastic constants in VASP, 6 runs (100 to 101 atoms): 1,182 to 2,863 s each on 16 vCPUs (AMD EPYC, Intel Xeon).", "HSE06 levels in VASP, 4 runs (100 atoms): 343 to 599 s each on 16 vCPUs (AMD EPYC, Intel Xeon).", "r²SCAN optical spectrum in VASP, 4 runs (100 atoms): 836 to 1,903 s each on 16 vCPUs (AMD EPYC, Intel Xeon)."]}